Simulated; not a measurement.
{"formula": "Rb2SbBr6", "space_group": "Fm-3m", "property": "electric field gradients and quadrupole couplings", "method": {"name": "r²SCAN+rVV10", "program": "dft", "known_error": "In our tests on 74 crystals, 83 quadrupole couplings of various elements lay typically 10% from the measured ones, and within 25% four times in five, though small ones can be far off."}, "notes": ["The gradients are for atoms at rest. Vzz is the tensor's principal value of largest size. A coupling is the size of eQVzz/h, for the isotope's tabulated quadrupole moment Q (Stone, IAEA, INDC(NDS)-0833, 2021).", "Spin–orbit coupling is left out, which can move the gradients at and beside Sb. In our tests it moved some heavy elements' by next to nothing, and Bi's in Bi₂Se₃ by over half."], "caution": "The crystal's structure or ground state is in some doubt; see the notes after the results.", "values": {"sites": {"Rb": {"Vzz_1e21_V_per_m2": 0.0}, "Sb": {"Vzz_1e21_V_per_m2": 0.0}, "Br": {"Vzz_1e21_V_per_m2": 36.9, "asymmetry": 0.0, "Vzz_axis": "along ⟨100⟩ (towards a neighbouring Sb)", "isotope": "79Br", "quadrupole_coupling_size_MHz": 275, "highest_NQR_line_MHz": 138}}}, "structure": {"cell": {"a": 10.608}, "sites": [["Rb", "8c", 0.25, 0.25, 0.25], ["Sb", "4a", 0, 0, 0], ["Br", "24e", 0.2525, 0, 0]], "relaxed_in": "r²SCAN+rVV10", "starting_structure": "a measured one from the Crystallography Open Database"}, "ground_state": {"method": "r²SCAN+rVV10", "program": "dft", "energy_above_hull_meV_per_atom": 0, "magnetic_order": "none"}, "notes_on_the_results": {"notes": ["Among the atoms of Br, Vzz lies along 3 different directions.", "By Löwdin's projections, Br's p orbital along the axis of Vzz holds 1.56 electrons, and the two across it 1.94 each on average. These counts move charge from anions to cations, so they compare only between sites with like neighbours, and to about 0.03 electron. In our tests such counts followed large changes of a gradient, but not always those of about 10%.", "The remaining notes are on the crystal's structure and ground state.", "The crystal's relaxation began in space group I4_1/amd with 36 atoms in the primitive cell, and ended within 0.03 Å of the higher symmetry of space group Fm-3m.", "By the formula's charges, its Sb has a partly filled s shell, so in the real crystal those ions may split into two valences and open a gap. In our tests BaBiO₃, SrBiO₃ and BiO₂ were metals with one Bi site, but had gaps in lower forms with two."]}, "run_times": {"this_property": ["r²SCAN+rVV10 single point with electric field gradients (9 atoms, 11×11×11 k-mesh): 9 s on 16 vCPUs (AMD EPYC).", "r²SCAN+rVV10 single point with electric field gradients (9 atoms, 9×9×9 k-mesh): 15 s on 4 vCPUs (AMD EPYC).", "r²SCAN+rVV10 single point (9 atoms, 7×7×7 k-mesh): 18 s on 4 vCPUs (AMD EPYC).", "Together these used 4.6 vCPU-minutes."]}}